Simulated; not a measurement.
{"formula": "SbP4O12", "space_group": "P2_1", "property": "electric field gradients and quadrupole couplings", "method": {"name": "r²SCAN", "program": "dft", "known_error": "In our tests on 74 crystals, none a known magnet or with a U, 83 quadrupole couplings lay typically 10% from the measured ones, but small ones can be far off, and in four salts with nearly degenerate d orbitals Fe's Mössbauer splittings were mostly 1.6 to 3 times too large."}, "notes": ["The gradients are for atoms at rest. Vzz is the tensor's principal value of largest size. A coupling is the size of eQVzz/h, for the isotope's tabulated quadrupole moment Q (Stone, IAEA, INDC(NDS)-0833, 2021). A site's number counts its element's sites in the structure's order.", "Spin–orbit coupling is left out, which can move the gradients at and beside Sb. In our tests it moved some heavy elements' by next to nothing, and Bi's in Bi₂Se₃ by over half.", "The gradients are those of the magnetic state, whose order, uneven filling of the orbitals or slight distortion can give a site a gradient or an asymmetry that the structure's symmetry forbids. Where it makes a site's atoms differ, the largest is given. An NQR line leaves out the hyperfine field of that order, which would split it.", "The remaining notes are on the crystal's structure and ground state.", "r²SCAN can choose the wrong magnetic order, or give one to a crystal that really has none."], "caution": "The crystal's structure or ground state is in some doubt; see the notes after the results.", "values": {"sites": {"Sb": {"Vzz_1e21_V_per_m2": -4.79, "asymmetry": 0.79, "Vzz_axis": "towards a neighbouring O", "isotope": "121Sb", "quadrupole_coupling_size_MHz": 62.9, "highest_NQR_line_MHz": 17.2}, "P1": {"Vzz_1e21_V_per_m2": -6.12, "asymmetry": 0.37}, "P2": {"Vzz_1e21_V_per_m2": -8.27, "asymmetry": 0.61}, "P3": {"Vzz_1e21_V_per_m2": -6.88, "asymmetry": 0.56}, "P4": {"Vzz_1e21_V_per_m2": -6.0, "asymmetry": 0.47}, "O1": {"Vzz_1e21_V_per_m2": 12.6, "asymmetry": 0.38, "isotope": "17O", "quadrupole_coupling_size_MHz": 7.79, "highest_NQR_line_MHz": 2.28}, "O2": {"Vzz_1e21_V_per_m2": 13.8, "asymmetry": 0.35, "isotope": "17O", "quadrupole_coupling_size_MHz": 8.56, "highest_NQR_line_MHz": 2.51}, "O3": {"Vzz_1e21_V_per_m2": 10.9, "asymmetry": 0.38, "isotope": "17O", "quadrupole_coupling_size_MHz": 6.72, "highest_NQR_line_MHz": 1.96}, "O4": {"Vzz_1e21_V_per_m2": 7.46, "asymmetry": 0.17, "isotope": "17O", "quadrupole_coupling_size_MHz": 4.62, "highest_NQR_line_MHz": 1.38}, "O5": {"Vzz_1e21_V_per_m2": 10.9, "asymmetry": 0.46, "isotope": "17O", "quadrupole_coupling_size_MHz": 6.72, "highest_NQR_line_MHz": 1.94}, "O6": {"Vzz_1e21_V_per_m2": 13.3, "asymmetry": 0.41, "isotope": "17O", "quadrupole_coupling_size_MHz": 8.2, "highest_NQR_line_MHz": 2.38}, "O7": {"Vzz_1e21_V_per_m2": 14.9, "asymmetry": 0.2, "isotope": "17O", "quadrupole_coupling_size_MHz": 9.24, "highest_NQR_line_MHz": 2.75}, "O8": {"Vzz_1e21_V_per_m2": 10.9, "asymmetry": 0.3, "isotope": "17O", "quadrupole_coupling_size_MHz": 6.72, "highest_NQR_line_MHz": 1.98}, "O9": {"Vzz_1e21_V_per_m2": 9.15, "asymmetry": 0.63, "isotope": "17O", "quadrupole_coupling_size_MHz": 5.67, "highest_NQR_line_MHz": 1.59}, "O10": {"Vzz_1e21_V_per_m2": 12.1, "asymmetry": 0.3, "isotope": "17O", "quadrupole_coupling_size_MHz": 7.48, "highest_NQR_line_MHz": 2.21}, "O11": {"Vzz_1e21_V_per_m2": 13.5, "asymmetry": 0.44, "isotope": "17O", "quadrupole_coupling_size_MHz": 8.34, "highest_NQR_line_MHz": 2.42}, "O12": {"Vzz_1e21_V_per_m2": 11.1, "asymmetry": 0.31, "isotope": "17O", "quadrupole_coupling_size_MHz": 6.89, "highest_NQR_line_MHz": 2.03}}}, "structure": {"cell": {"a": 7.053, "b": 8.651, "c": 7.318, "beta": 89.62}, "sites": [["Sb", "2a", 0.2513, -0.0162, 0.2517], ["P", "2a", 0.0218, 0.1771, 0.6165], ["P", "2a", 0.0769, 0.4531, 0.0904], ["P", "2a", 0.4149, 0.253, 0.5658], ["P", "2a", 0.4405, 0.6432, 0.0886], ["O", "2a", 0.0011, 0.959, 0.1025], ["O", "2a", 0.0225, 0.0968, 0.811], ["O", "2a", 0.0458, 0.0606, 0.4677], ["O", "2a", 0.0684, 0.3103, 0.1958], ["O", "2a", 0.1506, 0.7778, 0.3932], ["O", "2a", 0.2041, 0.2821, 0.6364], ["O", "2a", 0.2953, 0.5075, 0.0659], ["O", "2a", 0.3492, 0.7992, 0.0659], ["O", "2a", 0.4145, 0.1928, 0.3764], ["O", "2a", 0.3886, 0.1103, 0.0266], ["O", "2a", 0.4948, 0.1252, 0.7023], ["O", "2a", 0.511, 0.4054, 0.5978]], "relaxed_in": "r²SCAN", "starting_structure": "a calculated one from the Materials Project"}, "ground_state": {"method": "r²SCAN", "program": "dft", "energy_above_hull_meV_per_atom": 56, "magnetic_order": "antiferromagnetic"}, "notes_on_the_results": {"notes": ["By Löwdin's projections, Sb's p orbital along the axis of Vzz holds 0.51 electrons, and the two across it 0.51 each on average. These counts move charge from anions to cations, so they compare only between sites with like neighbours, and to about 0.03 electron. In our tests an imbalance of under 0.2 electron followed the gradient poorly.", "The remaining notes are on the crystal's structure and ground state.", "Another structure of this formula, one from the Materials Project in space group C2/c, lies 14 meV per atom below the crystal.", "In r²SCAN, a gap as narrow as this crystal's is often half the real one, or less.", "By the formula's charges, its Sb has a partly filled s shell, so in the real crystal those ions may split into two valences, and have no moments. In our tests the lowest forms of BaBiO₃, SrBiO₃ and BiO₂ had two Bi sites and no moments."]}, "run_times": {"this_property": ["r²SCAN single point with electric field gradients (34 atoms, 90 k-points, spin-polarised): 62 s on 16 vCPUs (AMD EPYC).", "r²SCAN single point (34 atoms, 90 k-points, spin-polarised): 3.0 min on 16 vCPUs (Intel Xeon).", "Together these used 65 vCPU-minutes."]}}